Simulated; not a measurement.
{"formula": "Pd", "space_group": "Fm-3m", "property": "dilute substitutional solute", "of": {"solute": "Ru"}, "method": {"name": "r²SCAN supercell, relaxed in a fixed cell and corrected for its strain", "program": "dft", "known_error": "In pure non-magnetic metals, plain r²SCAN missed 22 measured heats of solution by 0.13 eV on average and up to 0.5, 32 changes of volume by 0.6 Å³ and up to 3.8, with transition metals' the worst, and 18 bindings with a vacancy by 0.07 eV and up to 0.2, and all three heats at saturation were 0.3 to 0.7 eV too high; no magnet was checked in this functional."}, "notes": ["One atom of Ru took the place of one of Pd in a ferromagnetic supercell of 48 atoms that repeats every 9.6 Å, and the atoms were relaxed in the fixed cell.", "No site between the atoms was calculated. Each relaxation kept its starting symmetry, so a lower form with less would have been missed. Zero-point motion and the entropy of vibrations are left out."], "caution": "Some of these results are doubtful; see the notes after them.", "structure": {"cell": {"a": 3.912}, "sites": [["Pd", "4a", 0, 0, 0]], "relaxed_in": "r²SCAN", "starting_structure": "a measured one from the Crystallography Open Database"}, "values": {"replaces": "Pd", "heat_of_solution_from_its_element_eV": 0.4, "heat_of_solution_at_saturation_eV": 0.4, "change_of_volume_Å3_per_solute_atom": -0.1, "solute_moment_μB": 2.4}, "ground_state": {"method": "r²SCAN", "program": "dft", "energy_above_hull_meV_per_atom": 0, "magnetic_order": "ferromagnetic"}, "notes_on_the_results": {"notes": ["Its heat of solution is 0.40 eV, counted from hcp Ru (space group P6_3/mmc). None of the compounds of Ru that were calculated would form first, so the heat at saturation is the same. The higher that is, the less dissolves.", "Relaxing moves the nearest atoms: 12 Pd by 0.02 Å inwards on average. By the cell's stress and the host's bulk modulus, each atom of Ru would hardly change the crystal's volume, by −0.1 Å³. The Ru has a moment of 2.35 μB, along the host's. It changes the crystal's net moment by +1.58 μB.", "The real host may have no moments, and any that they induce on the solute would then be false too.", "The remaining notes are on the crystal's structure and ground state.", "Learned potentials relaxed some other structures of this formula and put them higher, and DFT didn't calculate them, so one may still be lower.", "DFT often gives a metal weak moments that the real one lacks, so this one's may not be real."]}, "run_times": {"this_property": ["Choice of a supercell: 4 s on 16 vCPUs (AMD EPYC).", "r²SCAN single point, 3 runs (1 atom, 10,368 k-points, spin-polarised): 42 to 52 s each on 4 vCPUs (AMD EPYC), summing to 2.3 min.", "r²SCAN single point, 3 runs (48 atoms, spin-polarised): from 43 s (3×3×3 k-mesh) to 7.4 min (6×6×6 k-mesh) on 16 vCPUs (AMD EPYC), summing to 9.3 min.", "r²SCAN relaxation in a fixed cell, 2 runs (48 atoms, 3×3×3 k-mesh, spin-polarised, 4 steps): 83 s to 1.7 min each on 16 vCPUs (AMD EPYC).", "Together these used 3.5 vCPU-hours.", "Its runs, timed or not, include those on the perfect crystal, but not any shared ones behind its elements' energies and its competing phases."]}}